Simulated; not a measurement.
{"formula": "Zr2SiAsTe2", "space_group": "P-4m2", "property": "plasma frequency and Fermi velocity", "method": {"name": "r²SCAN+rVV10", "program": "The DFT code and BoltzTraP2 26.3.1", "known_error": "In our tests on 28 metals, its plasma frequencies missed the measured ones by 13% in the median and were mostly too high, most of all in the magnets Fe and FeSn, at 1.7 and 2.6 times the measured."}, "notes": ["BoltzTraP2 interpolated the bands from 164 irreducible k-points. The sums over the Fermi surface are at 300 K, without spin–orbit coupling. The plasma frequency is Drude's, unscreened. All electrons are taken to have one mean free path λ, which isn't calculated. Correlations that make electrons heavier are left out."], "structure": {"cell": {"a": 3.735, "c": 10.018}, "sites": [["Zr", "2g", 0, 0.5, 0.2072], ["Si", "1a", 0, 0, 0], ["As", "1b", 0.5, 0.5, 0], ["Te", "2g", 0, 0.5, 0.6559]], "relaxed_in": "r²SCAN+rVV10", "starting_structure": "a calculated one from the Materials Project"}, "values": {"plasma_frequency_eV": 3.91, "rms_fermi_velocity_1e5_m_per_s": 7.77, "resistivity_times_mean_free_path_1e-16_ohm_m2": 25.3, "lowest_plasma_frequency_eV": 1.23, "highest_plasma_frequency_eV": 4.71, "resistivity_times_mean_free_path_along_best_axis_1e-16_ohm_m2": 17.5, "resistivity_times_mean_free_path_along_worst_axis_1e-16_ohm_m2": 234}, "ground_state": {"method": "r²SCAN+rVV10", "program": "dft", "energy_above_hull_meV_per_atom": 14, "magnetic_order": "none"}, "notes_on_the_results": {"notes": ["The plasma frequency is 4.71 eV in the ab plane and 1.23 along c, with a root mean square of 3.91. On their own k-mesh, these sums have 0.23 states per eV and atom at the Fermi level.", "The resistivity times λ is 17.5 × 10⁻¹⁶ Ω m² in the ab plane and 234 along c, with a harmonic mean of 25.3."]}, "run_times": {"this_property": ["r²SCAN+rVV10 single point with band energies (6 atoms, 324 k-points, bands at 60 k-points): 17 s on 4 vCPUs (AMD EPYC).", "r²SCAN+rVV10 single point with band energies, 2 runs (6 atoms, 324 k-points): 8 s (bands at 164 k-points) and 11 s (bands at 320 k-points) on 16 vCPUs.", "BoltzTraP2, band interpolation and Boltzmann transport, 2 runs (6 atoms, 2 bands): 4 s (60 irreducible k-points) and 4 s (164 irreducible k-points) on 4 vCPUs (AMD EPYC).", "Together these used 6.7 vCPU-minutes."]}}